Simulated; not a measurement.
{"formula": "Sr2Zn7F18", "space_group": "P-1", "property": "band gap", "method": {"name": "HSE06, without phonons or spin–orbit coupling, but for the values that name the coupling", "program": "dft"}, "notes": ["Coordinates of k are in the reciprocal axes of the conventional cell."], "structure": {"cell": {"a": 6.853, "b": 7.215, "c": 7.392, "alpha": 94.55, "beta": 93.98, "gamma": 115.88}, "sites": [["Sr", "2i", 0.3188, 0.7005, 0.1262], ["Zn", "1a", 0, 0, 0], ["Zn", "2i", 0.1817, 0.3779, 0.7017], ["Zn", "2i", 0.1994, 0.8728, 0.6769], ["Zn", "2i", 0.392, 0.2738, 0.375], ["F", "2i", 0.0696, 0.286, 0.9367], ["F", "2i", 0.0829, 0.1169, 0.2687], ["F", "2i", 0.1175, 0.7666, 0.4179], ["F", "2i", 0.1218, 0.616, 0.7956], ["F", "2i", 0.2975, 0.0215, 0.9495], ["F", "2i", 0.3116, 0.1806, 0.627], ["F", "2i", 0.313, 0.5107, 0.475], ["F", "2i", 0.4858, 0.0617, 0.3097], ["F", "2i", 0.4939, 0.5556, 0.8296]], "relaxed_in": "r²SCAN", "starting_structure": "a guess, made by putting other elements into another crystal's structure, and relaxing or resizing it with learned potentials"}, "values": {"band_gap_eV": 6.67, "gap_type": "indirect, but nearly direct", "valence_top_at": "zone-boundary point k = (0.5, 0, −0.5)", "conduction_bottom_at": "Γ", "least_direct_gap_eV": 6.69, "least_direct_gap_at": "Γ", "band_gap_with_spin_orbit_eV": 6.66}, "ground_state": {"method": "r²SCAN", "program": "dft", "energy_above_hull_meV_per_atom": 21, "band_gap_eV": 4.92, "magnetic_order": "none"}, "notes_on_the_results": {"notes": ["The gap with spin–orbit coupling is HSE06's, less the 0.01 eV that the coupling takes from the gap in r²SCAN on this structure."], "on_the_method": {"known_error": "In our tests on 19 halides to which it gave over 6 eV, HSE06 was 2 eV narrower than the measured gap on average."}}, "run_times": {"this_property": ["HSE06 single point with band energies (27 atoms, 3×3×3 k-mesh, bands at 7 k-points): 43 s on 16 vCPUs (AMD EPYC).", "r²SCAN+SOC single point with band energies (27 atoms, 36 k-points, with a search for the band edges over many further k-points): 28 s on 16 vCPUs (AMD EPYC).", "Together these used 19 vCPU-minutes.", "Of these, the runs added for a study of the band edges with spin–orbit coupling (methods run: r²SCAN+SOC) used 7.5 vCPU-minutes.", "A calculation may also rest on runs that weren't added for it."]}}